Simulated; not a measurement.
{"formula": "Ba7BiSe5", "space_group": "Cmcm", "property": "relaxed structure and formation energy", "method": {"name": "r²SCAN+rVV10", "program": "dft"}, "notes": ["A learned potential took the relaxation's first steps, and DFT finished it. No distortion of lower symmetry was looked for, except any that an order of spins or orbitals brings, so the crystal may be unstable against one.", "The hull is built from a list of measured and predicted phases of these elements, in the same method. Most of those were relaxed by a learned potential and then loosely by DFT, which in a few left the potential's cell as it was.", "Without spin–orbit coupling, which lowers free atoms of Tl, Pb, Bi and Po, the cohesive energy is too high.", "A label such as Ba1 counts that element's sites, in the structure's order.", "The formation energy is relative to bcc Ba, rhombohedral Bi and trigonal Se.", "Our list of phases has no other structure of this formula, so none was compared.", "r²SCAN+rVV10 can give a metal moments that are too large, or that the real one lacks, and can choose the wrong order."], "caution": "Some of these results are doubtful; see the notes after them.", "structure": {"cell": {"a": 4.756, "b": 15.354, "c": 27.668}, "sites": [["Ba", "4c", 0, 0.4654, 0.25], ["Ba", "8f", 0, 0.0911, 0.6088], ["Ba", "8f", 0, 0.1798, 0.177], ["Ba", "8f", 0, 0.3641, 0.5349], ["Bi", "4c", 0, 0.7961, 0.25], ["Se", "4a", 0, 0, 0], ["Se", "8f", 0, 0.2727, 0.0724], ["Se", "8f", 0, 0.4565, 0.6406]], "relaxed_in": "r²SCAN+rVV10", "before_relaxation": {"source": "a calculated one from the Alexandria database", "space_group": "Cmcm", "cell": {"a": 4.796, "b": 15.539, "c": 28.023}, "sites": [["Ba", "4c", 0, 0.462, 0.25], ["Ba", "8f", 0, 0.0903, 0.6073], ["Ba", "8f", 0, 0.1801, 0.1756], ["Ba", "8f", 0, 0.364, 0.5351], ["Bi", "4c", 0, 0.7949, 0.25], ["Se", "4a", 0, 0, 0], ["Se", "8f", 0, 0.2729, 0.0724], ["Se", "8f", 0, 0.4569, 0.6418]]}}, "values": {"formation_energy_eV_per_atom": -2.052, "energy_above_hull_meV_per_atom": 27, "cohesive_energy_eV_per_atom": 4.49, "band_gap_eV": 0.0, "states_at_fermi_level_per_eV_per_atom": 0.13, "unenhanced_sommerfeld_coefficient_mJ_per_K2_per_mol_of_atoms": 0.3, "density_g_per_cm3": 5.15, "volume_Å3_per_atom": 38.85, "magnetic_order": "ferromagnetic", "kind_of_order_is_decided_in_this_method": false, "net_moment_μB_per_formula_unit": 0.98, "formation_energy_with_spin_orbit_eV_per_atom": -2.05, "band_gap_with_spin_orbit_eV": 0.0, "states_at_fermi_level_with_spin_orbit_per_eV_per_atom": null, "dimensions_of_bonding": 3, "is_polar": false, "nearest_neighbours_Å": {"Ba–Se": 3.23, "Ba–Bi": 3.52}, "neighbours": {"Ba1": "2 Se at 3.26 Å and 2 Bi at 3.52 Å [BaSe₂Bi₂, with angles of 85, 106 and 137°]", "Ba2": "5 Se (2 at 3.27 and 3 at 3.32 Å) and 1 Bi at 4.27 Å [BaSe₅ square pyramid]", "Ba3": "3 Se (1 at 3.23 and 2 at 3.32 Å) and 2 Bi at 3.60 Å", "Ba4": "6 Se at 3.25 to 3.34 Å [BaSe₆ octahedron]", "Bi": "8 Ba (2 at 3.52, 4 at 3.60 and 2 at 4.27 Å) [1 more Ba at 5.08 Å]", "Se1 and Se2": "6 Ba at 3.23 to 3.34 Å", "Se3": "6 Ba at 3.25 to 3.32 Å"}, "lowest_mixture_of_other_formulas": [{"formula": "BaSe", "space_group": "Fm-3m", "share_of_atoms": 0.769, "formation_energy_eV_per_atom": -2.395, "structure_is_from": "the Materials Project"}, {"formula": "Ba5Bi3", "space_group": "P6_3/mcm", "share_of_atoms": 0.205, "formation_energy_eV_per_atom": -1.155, "structure_is_from": "the Materials Project"}, {"formula": "Ba", "share_of_atoms": 0.026}], "energy_above_that_mixture_meV_per_atom": 27}, "notes_on_the_results": {"notes": ["The values with spin–orbit coupling rest on a further run, with no atom moved and the spins started along c. All the others leave it out. The states vary steeply with energy near the Fermi level, so their average can be far from the density at that level itself.", "The states at the Fermi level are averaged over about 0.1 eV. Its bands overlap so little that this average may be what gives it most of them, so they and the Sommerfeld coefficient are only rough.", "Through its 2 to 6 Se, each Ba shares edges with 0 to 12 Ba, and corners with 6 to 10 Ba (Ba–Se–Ba 87 to 180°). That count leaves out Bi.", "The magnetic order is undecided, since a rougher run with opposed spins, which are slight within the atomic spheres, ended near or below parallel spins and wasn't followed up.", "It has no gap, as the valence and conduction bands overlap, by at least 0.04 eV.", "With spin–orbit coupling it has no gap, as the valence and conduction bands, of both spins together, overlap by at least 0.02 eV. Without it there is none, as they overlap by at least 0.04 eV. The two overlaps come from different k-points, so a change in them needn't all be the coupling's.", "Its bands, in r²SCAN+rVV10, touch or overlap only slightly, and that functional can close a real gap."], "on_the_method": {"known_error": "On compounds with a large volume per atom in our tests, it missed measured formation enthalpies by 0.06 eV per atom and volumes by 1.7% on average. Its competing phases and elements may have used any of our builds. Put on one zero, their energies agreed within 0.13 meV per atom in nine of ten, but about one magnetic run in fifty ended in another state."}}, "run_times": {"relaxation_and_ground_state": ["The learned potential PET-MAD, first guess at the structure, which DFT may not use (26 atoms): 16 s on 4 vCPUs (AMD EPYC).", "r²SCAN+rVV10 single point, 7 runs: from 13 s (26 atoms, 48 k-points, light settings) to 80 s (52 atoms, 24 k-points, spin-polarised, light settings) on 16 vCPUs (AMD EPYC), summing to 4.2 min.", "r²SCAN+rVV10 relaxation, 4 runs (26 atoms): from 37 s (96 k-points, 2 steps) to 91 s (40 k-points, spin-polarised, 6 steps) on 16 vCPUs (AMD EPYC), summing to 4.2 min.", "r²SCAN+rVV10 single point with band energies, 3 runs (26 atoms, 96 k-points, spin-polarised): from 61 s (bands at 1 k-point) to 2.5 min (bands at 86 k-points) on 16 vCPUs (AMD EPYC), summing to 5.2 min.", "r²SCAN+rVV10 single point with density of states (26 atoms, 20 k-points, 160-point k-mesh for the density of states, spin-polarised): 54 s on 16 vCPUs (AMD EPYC).", "r²SCAN+rVV10+SOC single point with density of states (26 atoms, 20 k-points, 160-point k-mesh for the density of states): 2.8 min on 16 vCPUs (AMD EPYC).", "r²SCAN+rVV10+SOC single point with band energies (26 atoms, 20 k-points, bands at 16 k-points): 2.0 min on 16 vCPUs (AMD EPYC).", "Together these used 5.2 vCPU-hours."]}}